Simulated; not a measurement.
{"formula": "MoCr5", "space_group": "Cmmm", "property": "orbital make-up of the electronic states", "method": {"name": "r²SCAN, with Löwdin's projections of the states", "program": "our DFT code", "known_error": "In our tests on 61 crystals, our DFT code and VASP agreed within 0.05 eV on a centre and 1 point on a share nine times in ten, but another choice of orbitals often changes a share by 10 to 60% of itself, and typically moves a centre by 0.1 eV, or by 0.3 for an early metal's d and 0.7 for a metal's p."}, "notes": ["Our DFT code projects the states on free atoms' orbitals, made orthogonal by Löwdin's method, and our own script averages over energy, so counts and shares are approximate.", "A shell's centre is the mean energy of the middle 80% of its filled states, over all its element's atoms, and its marks are the means around their 10% and 90% points. Its count includes its share of the bonds, so a formally empty shell has one too.", "Energies are from the Fermi level, and states are counted down to −17 eV. A shell may have gaps between its marks, so its centre is a mean and needn't be a level. Weight in a distant band can pull a mark far out, and the centre too.", "Densities of states are of both spins, and are converged to about 5%, except beside narrow peaks and in dips. Those at the Fermi level are averaged over about 0.1 eV, so beside a steep edge they take in its tail.", "The rest of the states lies in shells that aren't named, such as most elements' outer s, or in no orbital, as between the atoms. Most metals' empty p shells aren't projected on, so their neighbours' counts and shares take in part of that weight.", "The remaining notes are on the crystal's structure and ground state.", "r²SCAN puts the magnetic metals Cr, Fe and Co too low in energy beside many of their compounds, so one that has been made can seem unstable, most of all where that element is among its competing phases.", "r²SCAN can give a metal moments that are too large, or that the real one lacks, and can choose the wrong order.", "r²SCAN's large moments on Cr made several metals' volumes over 5% too large in our tests."], "structure": {"cell": {"a": 2.993, "b": 12.683, "c": 4.219}, "sites": [["Mo", "2a", 0, 0, 0], ["Cr", "2c", 0.5, 0, 0.5], ["Cr", "4i", 0, 0.3326, 0], ["Cr", "4j", 0, 0.1689, 0.5]], "relaxed_in": "r²SCAN", "starting_structure": "a calculated one from the Alexandria database"}, "values": {"filled_shells": {"Mo 4d": {"electrons_per_atom": 5.3, "centre_eV": -2.88, "lower_mark_eV": -4.5, "upper_mark_eV": -1.1}, "Cr 3d": {"electrons_per_atom": 5.0, "centre_eV": -2.47, "lower_mark_eV": -4.0, "upper_mark_eV": -1.2}}, "states_at_the_fermi_level_per_eV_per_atom": 0.19, "mean_states_per_eV_per_atom_in_ranges_from_the_fermi_level": {"−1.5 to 0 eV": 0.67, "−0.3 to 0 eV": 0.19, "0 to 0.3 eV": 0.2, "0 to 1.5 eV": 1.21}, "shares_at_the_fermi_level_percent": {"Cr 3d": 56, "Mo 4d": 18, "the rest": 26}, "states_at_the_fermi_level_per_eV_per_atom_of_its_element": {"Mo 4d": 0.2, "Cr 3d": 0.13}}, "ground_state": {"method": "r²SCAN", "program": "our DFT code", "energy_above_hull_meV_per_atom": 80, "magnetic_order": "antiferromagnetic"}, "notes_on_the_results": {"notes": ["Within 1.5 eV of the Fermi level the density of states, per eV and atom and averaged over about 0.1 eV, is highest (2.29) at the upper end of that range. Within 1.5 eV of the Fermi level it is lowest (0.19) at −0.15 eV."]}, "run_times": {"this_property": ["Our DFT code, r²SCAN single point with density of states (12 atoms, 324 k-points, 2,112-point k-mesh for the density of states, spin-polarised): 83 s on 16 vCPUs (Intel Xeon)."]}}